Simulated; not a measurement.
{"formula": "SrAu4ZnIn", "space_group": "I-4m2", "property": "Bader charges", "method": {"name": "r²SCAN, with Bader's analysis of the density", "program": "our DFT code", "known_error": "In our tests on over 100 crystals, our DFT code's and VASP's mean charges of an element differed by 0.01 e in the median, and by about 0.3 e at most, in perchlorates, where our DFT code's match a calculation with all the electrons."}, "notes": ["A Bader charge is not an oxidation state: in a salt it's usually smaller, and in an alloy it also counts how the atoms share the space.", "Our own script averages the atoms' charges, and gives any maximum of the density on a bond between two like atoms of a non-metal or metalloid to those atoms.", "Electrons between the atoms, as in an electride, count as an atom's unless the density has a maximum there.", "The values leave out spin–orbit coupling."], "structure": {"cell": {"a": 7.157, "c": 5.527}, "sites": [["Sr", "2a", 0, 0, 0], ["Au", "8g", 0.3042, 0.3042, 0], ["Zn", "2c", 0, 0.5, 0.25], ["In", "2d", 0, 0.5, 0.75]], "relaxed_in": "r²SCAN", "starting_structure": "a calculated one, made by putting other elements into a structure from the Materials Project or the Crystallography Open Database and relaxing it with the learned potential PET-OMat"}, "values": {"mean_charges_e": {"Sr": 1.45, "Au": -0.64, "Zn": 0.44, "In": 0.68}, "mean_basin_volumes_Å3": {"Sr": 17.2, "Au": 23.3, "Zn": 14.1, "In": 17.3}}, "ground_state": {"method": "r²SCAN", "program": "our DFT code", "energy_above_hull_meV_per_atom": 30, "magnetic_order": "none"}, "run_times": {"this_property": ["Our DFT code, r²SCAN single point with Bader charges (7 atoms, 9×9×9 k-mesh): 35 s on 4 vCPUs (AMD EPYC)."]}}